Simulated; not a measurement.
{"step": "WBr2* + H* → WBr* + HBr*", "face": "tetragonal WSi₂(112)", "about": "Part of a network of reactions for the thermal atomic layer deposition of WSi2 on itself. The slab was cut from the crystal at rev-vdW-DF2's lattice (a = 3.226, c = 7.858 Å), and is 8.4 Å thick, with its lowest 57% of atoms held and Si outermost. In rev-vdW-DF2 it had the lowest surface energy of 19 endings of 9 low-index faces that aren't polar, each in its smallest cell, at chemical potentials midway between those of the film's equilibria with its two neighbouring solids. In rev-vdW-DF2's tests of this slab with Cl, CO and an adatom, a finer k-mesh than the energies' moved an energy of adsorption by up to 0.005 eV (0.3%), a wider cell (where the site was the same) by 0.04 eV (2.4%), and more held layers by 0.09 eV (5.5%), where the percentages are of those energies' mean size. Its outer atoms shift off their symmetric places, in patterns that lie within 0.02 eV a cell of one another. The film is taken to be this form of the crystal, though it may grow in another, or be amorphous.", "method": "Plane-wave PAW DFT in our DFT code. rev-vdW-DF2 made the structures and vibrations, from starts that learned potentials proposed, and r²SCAN+rVV10, optB88-vdW and RPBE are single points on those structures. optB88-vdW is close kin to rev-vdW-DF2, so their agreement shows little, and RPBE has no dispersion, so it binds large fragments too weakly. A star marks what is adsorbed. Each fragment is alone in its cell on a clean face, where a film that grows is crowded and rough. Energies are electronic, with no zero-point energy unless they say so. The slab is W24Si60, with its lowest 48 atoms held, in a cell of 1.24 nm² by 25 Å, with a dipole correction. Its k-mesh is 2×2 shifted for structures and 3×3 for energies, which are extrapolated from a Gaussian smearing of 0.2 eV. Each energy had a search for lower electronic states. rev-vdW-DF2's also tested for a magnet, and the other methods have spin only where it found one. Wavenumbers are with the slab held still, so by the reduced mass the stretch of a bond to one of its atoms is too low, by up to about half where that atom is much the lighter. Reactants and products are each at their lowest found, and apart, from runs that aren't among those timed here. Atoms count as bonded within 1.22 times the sum of their covalent radii plus 0.1 Å, and hollows of different stacking aren't told apart.", "search": "The learned potential PET-MAD began 18 scans and 40 guesses with the bonds half made, and refined the lowest, which it also tried at 24 other places. Another learned potential climbed from 32 copies of the lowest tops. DFT tried 3 of the lowest paths, and a lower one may exist. Moves between sites and conformers are taken to be faster than the step. One calculator jumped between all these structures, which is the likely cause of any warning on its trajectory's energy.", "known_errors": ["Against 15 barriers of small molecules on Ru, Rh, Ir and NiAl, derived from measurements (three are those of functionals that match molecular beams, one of them RPBE), the mean absolute error was 0.41 eV (46% of the mean size) in rev-vdW-DF2, 0.50 (55%) in r²SCAN+rVV10, 0.35 (39%) in optB88-vdW and 0.16 (18%) in RPBE. On average rev-vdW-DF2 put the 7 from the gas 0.56 eV (77%) too low, the 5 splittings on the surface 0.29 eV (31%) too low and the 3 recombinations 0.28 eV (22%) too high. In rev-vdW-DF2, 29 differences between them of over 0.2 eV (0.87 on average) were 58% off, and 86% had the right sign. So rev-vdW-DF2 missed our pass mark (0.2 eV and 25%, with differences under 50% off and 85% right in sign). RPBE met it. Trends between faces are barely tested. No measured case had a halogen, a precursor or a large ligand, or was on Mo or a silicide.", "In all 26 whole reactions that were checked against tabulated enthalpies (of metal halides, carbonyls and RuO₄), all four methods put the way from the gaseous precursor to the film too far uphill, by a mean 1.6 to 1.9 eV a molecule (47% to 57% of the mean size). Their spread doesn't show this error, and how it's shared among the steps is unknown.", "A random 162 steps were searched again on PET-MAD alone, about three times as hard and from another seed. In rev-vdW-DF2 its top was over 0.1 eV lower (about 14% of a typical barrier) in 24, and that much higher in 11. Only 10 of the lower ones were converged saddles that lead to the products, and those were at most 0.5 eV lower.", "As a test of the program alone, VASP made r²SCAN+rVV10 single points on the same structures for 1099 steps of smaller fragments without spin. Its barriers differed from our DFT code's by a mean 0.004 eV (0.6% of their mean size), and by at most 0.03."], "outcome": "On the lowest proposed path DFT couldn't converge this step's saddle, so the barrier is only an estimate, which may be too high or too low. The top is no stationary point: DFT relaxed it with its reacting coordinates held where PET-MAD's path was highest, and with springs on any other bond within the adsorbate that was about to part. ", "reaction_energy_eV": {"rev-vdW-DF2": 1.59, "r²SCAN+rVV10": 1.79, "optB88-vdW": 1.59, "RPBE": 1.43, "range": "0.36 eV, 23% of their mean size (0.20 eV without RPBE)", "signs": "agree"}, "in_rev-vdW-DF2": {"apart": {"WBr2*": "W to 5 Si and 2 W; Br to 1 Si", "H*": "H to 1 Si", "WBr*": "W to 5 Si and 2 W", "HBr*": "no bond to the slab"}, "at_the_top": {"bonds_to_the_slab_Å": {"W1–Si(s)": [2.5, 2.51, 2.52, 2.58, 2.58], "W1–W(s)": [3.22, 3.22], "H4–Si(s)": [1.86]}, "own_bonds_Å": {"W1–Br2": 2.41, "Br3–H4": 1.68}, "bader_charge_e": -0.32, "bader_charges_e": {"W1": 0.42, "Br2": -0.43, "Br3": -0.33, "H4": 0.02}, "work_function_eV": {"clean": 4.63, "with_it": 5.11}, "d_band_centre_of_the_bonded_atoms_when_clean_eV": -0.31, "largest_move_of_a_slab_atom_Å": 0.31, "wavenumbers_cm-1": "616i 31 31 37 46 119 130 142 150 262 591 713"}}, "run_times": ["a search for a fragment's poses with the learned potential PET-MAD (87 atoms): 413 s on 16 vCPUs (AMD EPYC).", "a search for a step's saddles with the learned potential PET-MAD (88 atoms): 1,495 s on 16 vCPUs (AMD EPYC).", "rev-vdW-DF2 search for a saddle and its ends in our DFT code, with the learned potential PET-MAD choosing the steps, 2 runs (88 atoms): 240 to 2,584 s each on 16 vCPUs (AMD EPYC).", "rev-vdW-DF2 relaxation of a slab in our DFT code (84 atoms): 26 s on 16 vCPUs (AMD EPYC).", "rev-vdW-DF2 single point on a slab in our DFT code, with a search for lower electronic states, 3 runs (84 to 88 atoms): 16 to 219 s each on 16 vCPUs (AMD EPYC).", "r²SCAN+rVV10 single point on a slab in our DFT code, with a search for lower electronic states, 2 runs (84 to 88 atoms): 82 to 103 s each on 16 vCPUs (AMD EPYC).", "optB88-vdW single point on a slab in our DFT code, with a search for lower electronic states, 2 runs (84 to 88 atoms): 29 to 35 s each on 16 vCPUs (AMD EPYC).", "RPBE single point on a slab in our DFT code, with a search for lower electronic states, 2 runs (84 to 88 atoms): 19 to 36 s each on 16 vCPUs (AMD EPYC).", "searches for saddles and their ends with a learned potential, and not DFT (88 atoms): 42 s on one shared H100.", "rev-vdW-DF2 force constants of an adsorbate by finite differences in our DFT code (88 atoms): 510 s on 16 vCPUs (Intel Xeon)."]}